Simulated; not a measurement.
{"conductor": "W (bcc)", "boundary": "Σ11 (113)[1-10] symmetric tilt boundary", "disorientation_deg": 50.5, "guest": "Cl", "series": ["The resistance that guests add to the Σ11 (113)[1-10] symmetric tilt boundary of W (bcc)", "The resistance that Cl adds to conductors' grain boundaries"], "method": "Landauer transmission at zero bias between two semi-infinite perfect crystals, from plane-wave PAW DFT in our DFT code, in r²SCAN, PBEsol, LAK (the meta-GGA of Lebeda, Aschebrock and Kümmel) and PBEsol+SOC (with spin–orbit coupling), all on one structure. The junction's potential comes from a slab of 103 atoms, with about 15 Å or more of each crystal, k-points that span 38 Å or more, a Gaussian smearing of 0.1 eV and no search for lower electronic states. Each crystal's potential comes from a bulk run of its own. The plane waves fade out smoothly around 360 eV in r²SCAN, 390 eV in PBEsol, 570 eV in LAK and 390 eV in PBEsol+SOC. The conductance per area, G, is averaged over the electrons' energies at 300 K, with the atoms at rest, and is summed over 936 inequivalent k-points in r²SCAN, which the program refined. With G₁ and G₂ the perfect crystals' ballistic conductances, the specific resistance is 1/G − (1/G₁ + 1/G₂)/2, a formula that takes the arriving electrons' directions to be randomised. 1 fΩ m² is 10⁻¹⁵ Ω m². Those sizes and methods are of the cell with 3.0 guests per nm². The clean boundary has the same cutoffs, in its own repeat.", "structure_found_by": "The clean boundary is flat, ordered and at 0 K. 2,566 trials on interatomic potentials, ranked by the learned potential PET-MAD, proposed its forms. r²SCAN relaxed the best in a periodic bicrystal, whose boundaries are about 14 Å apart, and this is the lowest that ended soundly, or the simplest that ties with it. It was then set between two perfect crystals at r²SCAN's lattice, which were held at the offset of that bicrystal's grains, and r²SCAN relaxed the 19 Å between them again, in a slab with about 7 Å or more of each. At 1.0 guests per nm², a learned potential proposed the guest's sites, r²SCAN relaxed 7 of them, and the lowest sound one was taken. Each denser cell starts from that site in a smaller repeat, with no new search, so it needn't be the lowest form at its coverage, and whether it would form wasn't calculated. Every cell was relaxed as a bicrystal with guests at one of its two boundaries, whose grains could part and slide, and then between perfect crystals as the clean one was. The guests are an ordered array, and not a random one. The dilute guest had no moment over 0.1 μB, so no cell has spin.", "tests": "On 15 ordered grain boundaries in 11 conductors, 25 Å of each crystal in the slab changed the resistance by at most 0.5%. Relaxing a region about 10 Å thicker around each of those boundaries changed its resistance by at most 2%. As a second code, SIESTA with TBtrans repeated 200 of our smaller ordered boundaries in PBEsol, on the same structures and by the same formula. Of those, 95 had a guest, and 183 were drawn at random. It gave no result on 2 more. Our DFT code's whole resistance differed from SIESTA's by a median 1.3%, and by at most 20%. In seven null tests, in which the guest was the host's own atom in a shaken supercell, the resistance came within 1.5% of the clean boundary's, and our margin for a real change is twice that. Without the refined run, what the guests add in the main method moved by a median 0.2% of the clean boundary's resistance, and by at most 3%, in 51 cells of 19 cases. A null test at copper's coherent twin was then 3.6% off, so without that run the margin is 7% at a boundary that reflects under a tenth.", "lab_check": "We found no usable measurement of what a known amount of an impurity adds to a boundary's resistance. On elemental metals' clean boundaries this method missed its lab check, as in earlier studies, since real polycrystals resisted up to several times as much.", "the_dilute_site": {"about": "In r²SCAN, PBEsol and RPBE, on r²SCAN's structures, scaled to each method's lattice, at a fixed length and at 0 K. A negative energy favours the boundary over the guest's lowest site in the bulk. In 20 tests, twice the area moved such an energy by about 0.04 eV on average (3 to 6% of the mean size), and by 0.2 eV at most. The lab check above isn't of these energies.", "sort": "an added atom", "distance_from_the_boundary's_plane_A": 0.08, "segregation_energy_eV": {"r²SCAN": -3.28, "PBEsol": -2.87, "RPBE": -2.8}}, "by_coverage": [{"guests_per_nm2": 1.0, "guests'_spacing_along_their_rows_and_between_those_A": [10.0, 10.0], "doubts": ["Some of these results are doubtful; see the notes after them."], "results": {"r²SCAN": {"specific_resistance_fOhm_m2": 1.49, "conductance_per_fOhm_m2": 0.3766, "perfect_crystal's_ballistic_conductance_per_fOhm_m2": 0.859, "percent_of_channels_reflected": 56.1, "program's_estimate_of_the_k_sum's_error_in_the_conductance_percent": 0.7}, "PBEsol": {"specific_resistance_fOhm_m2": 1.36, "conductance_per_fOhm_m2": 0.4131, "perfect_crystal's_ballistic_conductance_per_fOhm_m2": 0.942, "percent_of_channels_reflected": 56.2, "program's_estimate_of_the_k_sum's_error_in_the_conductance_percent": 0.8}, "LAK": {"specific_resistance_fOhm_m2": 1.72, "conductance_per_fOhm_m2": 0.3284, "perfect_crystal's_ballistic_conductance_per_fOhm_m2": 0.752, "percent_of_channels_reflected": 56.3, "program's_estimate_of_the_k_sum's_error_in_the_conductance_percent": 0.7}, "PBEsol+SOC": {"specific_resistance_fOhm_m2": 1.62, "conductance_per_fOhm_m2": 0.3482, "perfect_crystal's_ballistic_conductance_per_fOhm_m2": 0.799, "percent_of_channels_reflected": 56.4, "program's_estimate_of_the_k_sum's_error_in_the_conductance_percent": 0.8}}, "clean_boundary's_specific_resistance_fOhm_m2": {"r²SCAN": 1.34, "PBEsol": 1.24, "LAK": 1.48, "PBEsol+SOC": 1.53}, "added_resistance_fOhm_m2": {"r²SCAN": 0.15, "PBEsol": 0.12, "LAK": 0.24, "PBEsol+SOC": 0.09}, "added_as_percent_of_the_clean": {"r²SCAN": 11, "PBEsol": 9, "LAK": 16, "PBEsol+SOC": 6}, "agreement": "All 4 methods with a value have it raise the resistance, by 6% to 16%.", "in_r²SCAN": {"guest's_neighbours_within_1.25_times_its_shortest_bonds_A": {"W": [2.34, 2.44, 2.49, 2.51, 2.54, 2.55]}, "widening_over_the_clean_boundary_A": 0.08, "grains'_slide_from_the_start_A": 0.02, "largest_change_in_a_distance_under_3.5_A_from_the_start_A": 0.04, "guest's_Bader_charge_e": -0.92}, "notes_on_the_results": {"doubts": ["The methods differ by more than twofold on what the guest adds, so its size is unsettled.", "In r²SCAN and PBEsol and LAK and PBEsol+SOC this cell or the clean one lacks the second, refined self-consistent run, so their difference is less sure."]}}, {"guests_per_nm2": 3.0, "guests'_spacing_along_their_rows_and_between_those_A": [4.5, 7.4], "doubts": ["Some of these results are doubtful; see the notes after them."], "results": {"r²SCAN": {"specific_resistance_fOhm_m2": 1.88, "conductance_per_fOhm_m2": 0.328, "perfect_crystal's_ballistic_conductance_per_fOhm_m2": 0.857, "percent_of_channels_reflected": 61.7, "program's_estimate_of_the_k_sum's_error_in_the_conductance_percent": 0.9}, "PBEsol": {"specific_resistance_fOhm_m2": 1.65, "conductance_per_fOhm_m2": 0.3681, "perfect_crystal's_ballistic_conductance_per_fOhm_m2": 0.939, "percent_of_channels_reflected": 60.8, "program's_estimate_of_the_k_sum's_error_in_the_conductance_percent": 1.0}, "LAK": {"specific_resistance_fOhm_m2": 2.21, "conductance_per_fOhm_m2": 0.2825, "perfect_crystal's_ballistic_conductance_per_fOhm_m2": 0.751, "percent_of_channels_reflected": 62.4, "program's_estimate_of_the_k_sum's_error_in_the_conductance_percent": 0.8}, "PBEsol+SOC": {"specific_resistance_fOhm_m2": 1.91, "conductance_per_fOhm_m2": 0.3165, "perfect_crystal's_ballistic_conductance_per_fOhm_m2": 0.799, "percent_of_channels_reflected": 60.4, "program's_estimate_of_the_k_sum's_error_in_the_conductance_percent": 0.8}}, "clean_boundary's_specific_resistance_fOhm_m2": {"r²SCAN": 1.34, "PBEsol": 1.24, "LAK": 1.48, "PBEsol+SOC": 1.53}, "added_resistance_fOhm_m2": {"r²SCAN": 0.54, "PBEsol": 0.41, "LAK": 0.73, "PBEsol+SOC": 0.38}, "added_as_percent_of_the_clean": {"r²SCAN": 40, "PBEsol": 33, "LAK": 49, "PBEsol+SOC": 25}, "agreement": "All 4 methods with a value have it raise the resistance, by 25% to 49%.", "in_r²SCAN": {"guest's_neighbours_within_1.25_times_its_shortest_bonds_A": {"W": [2.31, 2.35, 2.44, 2.48, 2.57]}, "widening_over_the_clean_boundary_A": 0.37, "grains'_slide_from_the_start_A": 0.57, "largest_change_in_a_distance_under_3.5_A_from_the_start_A": 1.47, "guest's_Bader_charge_e": -0.95}, "notes_on_the_results": {"doubts": ["From its start at the searched site the grains slid by 0.6 Å, and neighbours' distances changed by up to 1.5 Å. So the boundary has changed its form, and the added resistance includes that.", "The methods differ by more than twofold on what the guest adds, so its size is unsettled.", "In r²SCAN and PBEsol and LAK and PBEsol+SOC this cell or the clean one lacks the second, refined self-consistent run, so their difference is less sure."]}}], "the_boundary": {"about": "In r²SCAN, for the clean boundary in the periodic bicrystal. A bond joins atoms within 3.83 Å. An atom is disturbed if its neighbours lie, as a root mean square, over a tenth of the shortest bond from their places in either grain.", "lattice_constants_A": [3.169, 3.169, 3.169], "energy_J_m2": 2.599, "excess_volume_A3_per_A2": 0.32, "repeat's_area_A2": 33.3, "the_boundary's_plane_is": "no mirror or glide plane", "disturbed_atoms_per_nm2": 27.0, "net_bonds_missing_per_nm2": 12.0, "shortest_distances_A": {"bicrystal": {"W–W": 2.53}, "bulk": {"W–W": 2.74}}}, "structure_at_3.0_guests_per_nm2": {"guest's_place_among_the_atoms_between_counted_from_0": 18, "repeat_in_the_plane_A": [[4.4816, 0.0, 0.0], [-2.2408, 7.4319, 0.0]], "lower_crystal": {"fills_the_heights_below_A": 4.143, "vectors_A": [[-4.4816, 0.0, 0.0], [-2.2408, -7.4319, 0.0], [0.0, -2.7025, 0.4777]], "atoms_A": [["W", 1.115, 3.746, 6.771]]}, "atoms_between_A": [["W", 1.115, 2.395, 4.377], ["W", -1.125, 7.122, 4.852], ["W", -1.126, 4.416, 5.338], ["W", 3.356, 1.718, 5.803], ["W", 1.114, 6.447, 6.288], ["W", 1.116, 3.747, 6.772], ["W", 1.114, 1.042, 7.249], ["W", -1.122, 5.774, 7.72], ["W", 3.357, 3.083, 8.215], ["W", 3.363, 0.375, 8.661], ["W", 1.115, 5.105, 9.164], ["W", 1.117, 2.39, 9.617], ["W", -1.119, 7.11, 10.122], ["W", -1.144, 4.402, 10.584], ["W", 3.342, 1.732, 11.065], ["W", 1.159, 6.474, 11.473], ["W", 1.139, 3.652, 11.987], ["W", 1.075, 1.072, 12.431], ["Cl", 0.235, 5.303, 13.399], ["W", 3.279, 3.198, 13.711], ["W", 3.284, 0.651, 13.825], ["W", -1.327, 6.316, 14.761], ["W", 1.002, 1.581, 15.16], ["W", 1.048, 4.223, 15.477], ["W", 0.969, 6.938, 16.179], ["W", 3.227, 2.243, 16.52], ["W", -1.263, 4.91, 16.997], ["W", 0.978, 0.208, 17.541], ["W", 0.977, 2.906, 17.963], ["W", 0.975, 5.584, 18.457], ["W", 3.217, 0.88, 18.937], ["W", 3.218, 3.57, 19.393], ["W", -1.266, 6.267, 19.887], ["W", 0.975, 1.55, 20.368], ["W", 0.977, 4.242, 20.848], ["W", 0.976, 6.947, 21.316], ["W", 3.216, 2.216, 21.798], ["W", -1.266, 4.916, 22.277], ["W", 0.976, 0.188, 22.753], ["W", 0.976, 2.892, 23.239], ["W", 0.976, 5.597, 23.714]], "upper_crystal": {"fills_the_heights_above_A": 23.945, "vectors_A": [[4.4816, 0.0, 0.0], [2.2408, 7.4319, 0.0], [0.0, 2.7025, 0.4777]], "atoms_A": [["W", 0.976, 4.244, 20.84]]}}, "run_times": ["r²SCAN relaxation between two leads, in our DFT code (70 atoms): 10 s on one H200.", "r²SCAN relaxation of a bicrystal and its third vector, in our DFT code, 2 runs (168 to 169 atoms): 163 to 423 s each on 32 vCPUs (AMD EPYC 9755, Intel Xeon).", "r²SCAN relaxation between two leads, in our DFT code (211 atoms): 834 s on 32 vCPUs (Intel Xeon).", "r²SCAN transmission in our DFT code, 3 runs (102 to 307 atoms): 98 to 807 s each on one H100.", "PBEsol transmission in our DFT code (307 atoms): 752 s on one H100.", "LAK transmission in our DFT code, 2 runs (102 to 307 atoms): 118 to 717 s each on one H100.", "transmission in our DFT code, with no result as it ran out of memory: 269 s on one H100.", "PBEsol+SOC transmission in our DFT code, in which at least one calculation stopped for want of memory: 2 s on 32 vCPUs (AMD EPYC 9755).", "PBEsol+SOC transmission in our DFT code, 3 runs (102 to 307 atoms): 365 to 7,598 s each on one H100.", "PBEsol transmission in our DFT code, 2 runs (102 to 103 atoms): 819 to 1,418 s each on 32 vCPUs (AMD EPYC).", "r²SCAN relaxation of a bicrystal and its third vector, in our DFT code, 2 runs (56 to 57 atoms): 85 to 368 s each on 16 vCPUs (AMD EPYC, Intel Xeon).", "r²SCAN relaxation between two leads, in our DFT code (71 atoms): 14 s on one H100.", "LAK transmission in our DFT code (103 atoms): 2,081 s on 32 vCPUs (AMD EPYC)."]}